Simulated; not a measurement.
{"material": "amorphous SiO₂/largely crystalline HfO₂ with an oxide layer of 50% Na and 50% Nb", "family": "dipole layers between amorphous silica and largely crystalline hafnia", "design": {"dopant": "Na", "codopant": "Nb", "share": 50}, "added_cations_1e14_per_cm2": {"Na": 3.63, "Nb": 3.63}, "method": "Learned potentials made this structure. NEP89 quenched the two films, and PET-MAD relaxed them, and then, with every mass set to 25 u, melted the middle of the stack at 5000 K, held it at 3200 K for 4.5 ps, cooled it to 1400 K in 9 ps and then to 100 K, and relaxed it. r²SCAN at 500 eV (PAW, Γ point, dipole correction) then relaxed it for up to 12 steps, towards 0.12 eV/Å. Atoms tagged 0 stayed where the potentials put them, and those tagged 2 moved as one body. The undoped stacks' and crystalline oxides' values were calculated beforehand in the DFT code, with the same PAW files. A threshold shift is the vacuum step of a blank, which is the same stack with a layer of HfO₂, less this stack's.", "check_against_measurements": "This method missed its check: for six elements, differences between mean shifts were 0.32 V off, where 0.25 was allowed and predicting no change gives 0.44. That supports a large change's direction, and not its size. The other quantities are unchecked. No measured shift was compared for Na. No measured shift was compared for Nb.", "limits": "There is no silicon channel, gate metal or fixed charge, and the layer was put at the interface by hand. The potentials have no explicit long-range electrostatics. PET-MAD's energies favour large dipoles more than r²SCAN's do, so it probably exaggerates differences between layers. The slab's free faces can set its gap. The melt's height is fixed by an assumed volume for each oxide, which the added thickness mostly repeats.", "note": "This is one small glass. Its step scatters from glass to glass by 0.6 to 1.2 V, depending on the layer, so only the mean of many is a prediction. A state's shares are as the DFT code divides it among the atoms, and another division would give other shares.", "zero_of_the_shifts": "The blank only adds HfO₂ to HfO₂, which should shift nothing, yet its vacuum step lies 0.26 ± 0.05 V from that of the stack with no layer, for an unknown cause. So the zero of these shifts is unsure by about that much, and those from the blank were mostly more negative than the measured ones.", "threshold_shift_of_all_cells_V": {"mean": -1.181, "standard_error": 0.086, "cells": 126, "mean_from_the_stack_with_no_layer": -0.92}, "r2SCAN": {"vacuum_step_hafnia_less_silica_eV": 0.499, "slab_gap_eV": 3.303, "highest_filled_state_shares": {"O": 0.95, "Si": 0.0, "Hf": 0.05, "Na": 0.0, "Nb": 0.0}, "lowest_empty_state_shares": {"O": 0.31, "Si": 0.0, "Hf": 0.03, "Na": 0.0, "Nb": 0.65}, "threshold_shift_V": -1.992, "largest_force_left_eV_per_angstrom": 0.085, "dopants": {"Na": {"effective_coordination_number": 3.67, "oxygen_bond_angstrom": 2.381, "share_of_its_oxygens_on_Si": 0.45, "share_of_its_oxygens_on_Hf": 0.27}, "Nb": {"effective_coordination_number": 4.19, "oxygen_bond_angstrom": 1.895, "share_of_its_oxygens_on_Si": 0.07, "share_of_its_oxygens_on_Hf": 0.57}}, "Si_O_Si_bridges": 47, "oxygens_on_one_Si": 2, "O_O_bonds": 0}, "HSE06_on_that_structure": {"vacuum_step_hafnia_less_silica_eV": 0.446, "slab_gap_eV": 4.408}, "structure_from_the_learned_potentials": {"cell_angstrom": [10.5, 10.5, 29.0], "elements": "O Si Si O O Si Si O O Si O O Si O O O O O Si O O O O O O O O O Si O O Si O O O Si Si O O O Si O O O Si O O Si O O Si Si Si O Si O O O O Si O O Si Si Si O Si Si O O O O Hf Hf O Hf Hf O O O Hf Hf O O O O O O O O O O Hf O O O Hf Hf Hf O O O O O O Hf O Hf O O O O O O O O O Hf Hf Hf O O O Hf O O O Hf O O Hf Hf Hf O O Hf O O Hf O O Hf O Hf O O O Na Na Nb Na Na Nb O O O O O O O Nb O O Nb", "tags": "10001011111010010011000010101010111011110000100001011100011010100010011012111211221212221212222112122111222112121122222121111112121121222211112211111111111111111111", "positions_angstrom": [[0.083, 10.48, 10.058], [2.773, 7.508, 6.079], [5.548, 6.995, 6.883], [3.584, 1.217, 7.824], [2.712, 1.262, 10.225], [3.217, 6.475, 8.589], [0.089, 4.923, 10.529], [3.083, 2.832, 12.272], [4.614, 10.037, 9.944], [4.879, 9.685, 11.545], [8.315, 2.514, 9.174], [2.497, 7.604, 7.678], [2.712, 1.296, 11.844], [8.548, 8.969, 5.921], [0.393, 4.509, 6.658], [1.16, 8.748, 11.812], [6.854, 7.806, 7.395], [10.115, 5.268, 9.02], [4.049, 0.97, 9.344], [4.636, 8.103, 11.864], [9.142, 8.653, 8.491], [6.147, 5.694, 6.121], [2.276, 0.732, 5.691], [8.913, 0.657, 7.458], [1.504, 4.155, 10.764], [10.33, 0.14, 5.314], [1.176, 0.835, 12.319], [8.212, 4.478, 7.365], [0.268, 10.128, 11.638], [4.796, 1.503, 5.541], [9.372, 4.003, 11.148], [2.027, 4.667, 6.611], [2.752, 6.835, 10.15], [9.179, 10.187, 12.106], [5.208, 2.042, 9.768], [0.05, 9.358, 8.912], [5.41, 3.644, 9.569], [3.809, 0.18, 12.354], [6.417, 10.117, 11.981], [3.276, 5.585, 12.379], [6.69, 4.342, 6.822], [7.545, 0.778, 5.198], [4.416, 7.71, 5.927], [2.776, 3.269, 6.202], [7.785, 0.287, 11.404], [5.593, 3.934, 7.964], [2.401, 5.958, 5.643], [9.656, 5.201, 7.473], [9.346, 6.672, 6.862], [7.916, 1.913, 11.698], [8.824, 0.057, 5.926], [3.0, 4.27, 11.443], [1.343, 7.471, 10.76], [0.738, 8.032, 9.428], [1.202, 10.078, 6.019], [2.55, 5.073, 8.099], [4.798, 6.534, 8.243], [0.36, 6.31, 11.347], [4.12, 4.34, 10.25], [6.364, 1.635, 5.955], [6.724, 4.052, 10.461], [6.475, 1.238, 7.537], [8.066, 3.161, 10.637], [3.366, 1.736, 6.308], [7.773, 1.135, 8.52], [0.888, 9.844, 7.609], [4.201, 6.898, 12.939], [8.456, 7.984, 7.187], [6.737, 3.186, 5.71], [5.427, 6.206, 13.762], [7.648, 0.123, 9.787], [1.851, 8.677, 5.425], [4.642, 3.234, 19.729], [4.598, 2.198, 23.377], [9.921, 2.306, 16.533], [8.182, 3.049, 19.683], [0.971, 8.598, 19.575], [2.847, 1.049, 23.801], [4.579, 1.866, 18.124], [10.026, 2.092, 19.703], [2.845, 10.115, 22.273], [6.35, 10.114, 22.272], [0.493, 7.519, 17.817], [4.598, 3.45, 21.795], [6.336, 7.298, 19.929], [6.35, 8.741, 23.742], [9.848, 8.74, 23.753], [8.109, 8.702, 21.79], [6.3, 9.888, 20.164], [2.846, 6.302, 23.802], [8.079, 1.436, 18.319], [4.598, 0.726, 21.986], [9.845, 4.86, 22.278], [8.097, 5.978, 21.982], [6.349, 1.049, 23.8], [2.815, 9.815, 20.192], [8.089, 8.416, 19.693], [4.597, 7.448, 23.374], [3.028, 5.774, 18.269], [1.09, 8.702, 21.79], [8.1, 3.452, 21.793], [9.744, 9.825, 19.903], [0.762, 8.236, 14.981], [8.168, 4.41, 18.165], [1.097, 0.729, 21.984], [2.844, 4.861, 22.28], [4.596, 5.976, 21.987], [1.201, 3.309, 19.651], [6.402, 4.596, 20.134], [6.349, 3.49, 23.748], [6.337, 2.09, 19.967], [8.1, 0.729, 21.981], [6.229, 5.558, 16.306], [9.88, 4.552, 20.145], [1.096, 3.451, 21.797], [2.843, 8.741, 23.741], [6.348, 6.3, 23.8], [8.1, 2.196, 23.375], [6.348, 4.862, 22.277], [6.442, 5.805, 18.456], [4.599, 8.701, 21.79], [9.825, 5.874, 16.268], [2.745, 7.384, 19.469], [6.212, 0.652, 18.498], [9.842, 7.271, 20.013], [2.908, 2.1, 20.134], [1.464, 2.013, 18.064], [8.099, 7.448, 23.373], [9.372, 9.71, 16.813], [9.843, 3.488, 23.751], [10.115, 0.912, 17.973], [2.907, 0.707, 18.684], [1.094, 7.449, 23.374], [2.902, 4.641, 20.103], [9.844, 6.296, 23.802], [9.848, 10.11, 22.275], [9.847, 1.045, 23.802], [1.095, 5.977, 21.986], [4.596, 8.44, 19.592], [1.156, 4.827, 18.193], [4.454, 9.864, 18.177], [9.815, 5.841, 18.525], [2.847, 3.491, 23.753], [1.097, 2.195, 23.38], [3.402, 7.566, 14.141], [4.67, 4.574, 18.24], [1.281, 10.027, 18.103], [1.698, 6.022, 14.5], [6.662, 3.117, 15.898], [9.815, 3.966, 15.621], [9.941, 2.593, 13.032], [2.756, 9.202, 15.422], [7.238, 9.377, 16.151], [8.34, 8.188, 15.09], [8.149, 7.01, 18.122], [3.274, 5.93, 16.217], [4.796, 7.091, 17.946], [5.591, 8.479, 15.709], [8.404, 3.648, 14.581], [0.641, 3.978, 14.407], [9.972, 7.933, 16.124], [6.68, 0.612, 16.11], [7.128, 9.285, 18.0], [4.935, 6.661, 15.635]]}, "structure_after_r2SCAN": {"cell_angstrom": [10.5, 10.5, 29.0], "elements": "O Si Si O O Si Si O O Si O O Si O O O O O Si O O O O O O O O O Si O O Si O O O Si Si O O O Si O O O Si O O Si O O Si Si Si O Si O O O O Si O O Si Si Si O Si Si O O O O Hf Hf O Hf Hf O O O Hf Hf O O O O O O O O O O Hf O O O Hf Hf Hf O O O O O O Hf O Hf O O O O O O O O O Hf Hf Hf O O O Hf O O O Hf O O Hf Hf Hf O O Hf O O Hf O O Hf O Hf O O O Na Na Nb Na Na Nb O O O O O O O Nb O O Nb", "tags": "10001011111010010011000010101010111011110000100001011100011010100010011012111211221212221212222112122111222112121122222121111112121121222211112211111111111111111111", "positions_angstrom": [[0.082, 10.487, 10.043], [2.773, 7.508, 6.079], [5.548, 6.995, 6.883], [3.584, 1.217, 7.824], [2.692, 1.302, 10.216], [3.217, 6.475, 8.589], [0.085, 4.917, 10.533], [3.071, 2.853, 12.271], [4.586, 10.049, 9.922], [4.847, 9.702, 11.53], [8.309, 2.513, 9.168], [2.497, 7.604, 7.678], [2.69, 1.323, 11.839], [8.548, 8.969, 5.921], [0.393, 4.509, 6.658], [1.145, 8.76, 11.784], [6.854, 7.806, 7.395], [10.115, 5.268, 9.02], [4.032, 0.987, 9.354], [4.593, 8.127, 11.822], [9.142, 8.653, 8.491], [6.147, 5.694, 6.121], [2.276, 0.732, 5.691], [8.913, 0.657, 7.458], [1.507, 4.164, 10.734], [10.33, 0.14, 5.314], [1.154, 0.857, 12.297], [8.212, 4.478, 7.365], [0.258, 10.138, 11.631], [4.796, 1.503, 5.541], [9.37, 3.99, 11.141], [2.027, 4.667, 6.611], [2.739, 6.843, 10.133], [9.162, 10.192, 12.079], [5.2, 2.051, 9.768], [0.05, 9.358, 8.912], [5.403, 3.651, 9.576], [3.799, 0.218, 12.324], [6.391, 10.123, 11.956], [3.241, 5.611, 12.352], [6.69, 4.342, 6.822], [7.545, 0.778, 5.198], [4.416, 7.71, 5.927], [2.776, 3.269, 6.202], [7.76, 0.284, 11.392], [5.593, 3.934, 7.964], [2.401, 5.958, 5.643], [9.656, 5.201, 7.473], [9.346, 6.672, 6.862], [7.884, 1.91, 11.679], [8.824, 0.057, 5.926], [2.988, 4.286, 11.442], [1.33, 7.472, 10.754], [0.731, 8.026, 9.413], [1.202, 10.078, 6.019], [2.55, 5.073, 8.099], [4.798, 6.534, 8.243], [0.347, 6.31, 11.335], [4.112, 4.353, 10.241], [6.364, 1.635, 5.955], [6.725, 4.063, 10.448], [6.475, 1.238, 7.537], [8.058, 3.163, 10.633], [3.366, 1.736, 6.308], [7.773, 1.135, 8.52], [0.888, 9.844, 7.609], [4.143, 6.946, 12.926], [8.456, 7.984, 7.187], [6.737, 3.186, 5.71], [5.372, 6.276, 13.738], [7.64, 0.118, 9.772], [1.851, 8.677, 5.425], [4.552, 3.338, 19.66], [4.51, 2.309, 23.301], [9.808, 2.375, 16.429], [8.08, 3.165, 19.612], [0.884, 8.716, 19.492], [2.759, 1.161, 23.725], [4.494, 1.979, 18.051], [9.922, 2.205, 19.626], [2.756, 10.226, 22.198], [6.262, 10.225, 22.196], [0.393, 7.648, 17.727], [4.509, 3.562, 21.719], [6.257, 7.406, 19.856], [6.262, 8.852, 23.666], [9.76, 8.851, 23.677], [8.02, 8.814, 21.714], [6.208, 9.991, 20.087], [2.757, 6.413, 23.726], [7.975, 1.563, 18.231], [4.51, 0.837, 21.91], [9.757, 4.971, 22.202], [8.009, 6.09, 21.906], [6.26, 1.16, 23.724], [2.716, 9.937, 20.107], [8.002, 8.528, 19.621], [4.509, 7.56, 23.298], [2.942, 5.884, 18.225], [1.001, 8.814, 21.714], [8.012, 3.564, 21.717], [9.646, 9.948, 19.774], [0.638, 8.314, 14.891], [8.099, 4.513, 18.068], [1.008, 0.841, 21.909], [2.756, 4.973, 22.204], [4.508, 6.087, 21.911], [1.1, 3.42, 19.582], [6.336, 4.691, 20.048], [6.261, 3.602, 23.672], [6.242, 2.189, 19.907], [8.011, 0.84, 21.906], [6.146, 5.639, 16.261], [9.782, 4.664, 20.065], [1.008, 3.562, 21.722], [2.755, 8.853, 23.666], [6.259, 6.412, 23.725], [8.011, 2.307, 23.3], [6.259, 4.974, 22.201], [6.364, 5.915, 18.394], [4.51, 8.812, 21.714], [9.729, 5.972, 16.186], [2.649, 7.51, 19.386], [6.122, 0.764, 18.44], [9.765, 7.384, 19.938], [2.812, 2.216, 20.052], [1.349, 2.131, 17.996], [8.011, 7.56, 23.297], [9.25, 9.815, 16.717], [9.755, 3.599, 23.676], [10.013, 1.008, 17.921], [2.812, 0.829, 18.606], [1.006, 7.56, 23.299], [2.812, 4.752, 20.026], [9.756, 6.408, 23.727], [9.759, 10.222, 22.2], [9.759, 1.156, 23.727], [1.007, 6.088, 21.911], [4.513, 8.559, 19.526], [1.065, 4.946, 18.121], [4.357, 9.968, 18.105], [9.733, 5.955, 18.456], [2.759, 3.602, 23.677], [1.008, 2.307, 23.304], [3.302, 7.64, 14.074], [4.585, 4.687, 18.177], [1.2, 10.133, 18.0], [1.583, 6.094, 14.499], [6.533, 3.184, 15.872], [9.672, 4.056, 15.568], [9.806, 2.53, 13.124], [2.645, 9.1, 15.663], [7.162, 9.495, 16.082], [8.216, 8.276, 15.006], [8.068, 7.127, 18.041], [3.17, 6.075, 16.176], [4.711, 7.197, 17.886], [5.503, 8.558, 15.674], [8.267, 3.738, 14.519], [0.488, 4.066, 14.336], [9.85, 8.018, 16.042], [6.583, 0.711, 15.986], [7.028, 9.398, 17.931], [4.862, 6.755, 15.615]]}, "run_times": ["melt and quench of 2 cells with the learned potential PET-MAD, 64 runs (164 atoms): 2,143 to 8,063 s each on 4 vCPUs (AMD EPYC, Intel Xeon).", "r²SCAN relaxation, 127 runs (164 atoms): 98 to 1,112 s each on 16 vCPUs (AMD EPYC, Intel Xeon).", "HSE06 single point, 3 runs (164 atoms): 463 to 929 s each on 16 vCPUs (AMD EPYC, Intel Xeon)."]}